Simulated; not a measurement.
{"formula": "Co3Pt7", "space_group": "C2/m", "property": "relaxed structure and formation energy", "method": {"name": "r²SCAN", "program": "our DFT code", "known_error": "On magnetic metals in our tests, it missed measured formation enthalpies by 0.08 eV per atom and volumes by 2% on average. Its competing phases and elements may have used one too. Put on one zero, their energies agreed within 0.13 meV per atom in nine of ten, but about one magnetic run in fifty ended in another state."}, "notes": ["A learned potential took the relaxation's first steps, and DFT finished it. No distortion of lower symmetry was looked for, except any that an order of spins or orbitals brings, so the crystal may be unstable against one.", "The values with spin–orbit coupling rest on a further run, with no atom moved and the spins started along c. All the others leave it out. In our tests on six compounds, our DFT code and VASP differed by 0.01 eV per atom on average in the coupling's effect on the formation energy.", "The hull is built from a list of measured and predicted phases of these elements, in the same method. Most of those were relaxed by a learned potential and then loosely by DFT, which in a few left the potential's cell as it was.", "In our tests the cohesive energies of 22 transition metals missed by 0.4 eV per atom on average, and a compound carries its elements' errors in proportion.", "The states at the Fermi level are averaged over about 0.1 eV.", "A label such as Co1 counts that element's sites, in the structure's order.", "The formation energy is relative to ferromagnetic fcc Co (lower in r²SCAN than its usual form) and fcc Pt.", "Our list of phases has no other structure of this formula, so none was compared.", "r²SCAN puts the magnetic metals Cr, Fe and Co too low in energy beside many of their compounds, so one that has been made can seem unstable, most of all where that element is among its competing phases. In our tests, the formation energies of CoSb, Co₂P, Zr₂Co, HfCo₂, FeGe, FeSi and Cr₃Si lay about 0.1 to 0.2 eV per atom above measured ones, but those of Pt's alloys with Cr or Fe (CrPt₃, FePt, FePt₃ and Fe₃Pt) lay about as far below.", "r²SCAN can give a metal moments that are too large, or that the real one lacks, and can choose the wrong order."], "structure": {"cell": {"a": 13.893, "b": 3.836, "c": 5.45, "beta": 101.13}, "sites": [["Co", "2a", 0, 0, 0], ["Co", "4i", 0.2045, 0, 0.5971], ["Pt", "2c", 0, 0, 0.5], ["Pt", "4i", 0.2016, 0, 0.1078], ["Pt", "4i", 0.3966, 0, 0.6945], ["Pt", "4i", 0.4007, 0, 0.199]], "relaxed_in": "r²SCAN", "before_relaxation": {"source": "a calculated one from the Alexandria database", "space_group": "C2/m", "cell": {"a": 13.969, "b": 3.855, "c": 5.481, "beta": 101.36}, "sites": [["Co", "2a", 0, 0, 0], ["Co", "4i", 0.2045, 0, 0.5947], ["Pt", "2c", 0, 0, 0.5], ["Pt", "4i", 0.2012, 0, 0.1082], ["Pt", "4i", 0.3962, 0, 0.6939], ["Pt", "4i", 0.4014, 0, 0.1974]]}}, "values": {"formation_energy_eV_per_atom": -0.121, "energy_above_hull_meV_per_atom": 22, "cohesive_energy_eV_per_atom": 5.52, "band_gap_eV": 0.0, "states_at_fermi_level_per_eV_per_atom": 0.84, "unenhanced_sommerfeld_coefficient_mJ_per_K2_per_mol_of_atoms": 1.98, "density_g_per_cm3": 17.98, "volume_Å3_per_atom": 14.25, "magnetic_order": "ferromagnetic", "kind_of_order_is_decided_in_this_method": true, "net_moment_μB_per_formula_unit": 8.75, "formation_energy_with_spin_orbit_eV_per_atom": -0.108, "band_gap_with_spin_orbit_eV": 0.0, "states_at_fermi_level_with_spin_orbit_per_eV_per_atom": 0.83, "dimensions_of_bonding": 3, "is_polar": false, "nearest_neighbours_Å": {"Co–Pt": 2.62, "Pt–Pt": 2.7}, "neighbours": {"Co1": "12 Pt (4 at 2.71, 2 at 2.72 and 6 at 2.75 Å) [cuboctahedron]", "Co2": "10 Pt at 2.62 to 2.79 Å and 2 Co at 2.63 Å [cuboctahedron]", "Pt1": "8 Pt (4 at 2.72 and 4 at 2.73 Å) and 4 Co (2 at 2.72 and 2 at 2.79 Å) [cuboctahedron]", "Pt2": "5 Co at 2.66 to 2.79 Å and 7 Pt at 2.70 to 2.75 Å [cuboctahedron]", "Pt3": "5 Co (1 at 2.62, 2 at 2.70 and 2 at 2.75 Å) and 7 Pt at 2.70 to 2.76 Å [cuboctahedron]", "Pt4": "4 Co (2 at 2.71 and 2 at 2.77 Å) and 8 Pt at 2.71 to 2.76 Å [cuboctahedron]"}, "lowest_mixture_of_other_formulas": [{"formula": "CoPt2", "space_group": "I4/mmm", "share_of_atoms": 0.7, "formation_energy_eV_per_atom": -0.152, "structure_is_from": "Alexandria"}, {"formula": "Co2Pt7", "space_group": "Fmmm", "share_of_atoms": 0.3, "formation_energy_eV_per_atom": -0.123, "structure_is_by_analogy": true}], "energy_above_that_mixture_meV_per_atom": 22}, "notes_on_the_results": {"notes": ["The relaxed crystal is itself among the listed phases, one from Alexandria."]}, "run_times": {"relaxation_and_ground_state": ["The learned potential PET-OMat, first guess at the structure, which DFT may not use (10 atoms): 11 s on 4 vCPUs (Intel Xeon).", "Our DFT code, r²SCAN single point, 2 runs (10 atoms): 18 s (360 k-points, light settings) and 19 s (72 k-points, spin-polarised) on 4 vCPUs (AMD EPYC).", "Our DFT code, r²SCAN single point, 15 runs (spin-polarised): from 28 s (20 atoms, 192 k-points, light settings) to 3.3 min (40 atoms, 240 k-points) on 16 vCPUs (AMD EPYC), summing to 19 min.", "Our DFT code, r²SCAN relaxation, 3 runs (10 atoms, spin-polarised): from 2.9 min (280 k-points, 6 steps) to 4.7 min (960 k-points, 4 steps) on 16 vCPUs (AMD EPYC), summing to 11 min.", "Our DFT code, r²SCAN single point, 6 runs (10 atoms, spin-polarised): from 33 s (384 k-points, light settings) to 1.9 min (960 k-points) on 16 vCPUs (AMD EPYC), summing to 6.4 min.", "Our DFT code, r²SCAN relaxation, 4 runs (spin-polarised): from 54 s (20 atoms, 144 k-points, 5 steps) to 3.9 min (40 atoms, 80 k-points, 5 steps) on 16 vCPUs (AMD EPYC), summing to 6.9 min.", "Our DFT code, r²SCAN single point with band energies (10 atoms, 960 k-points, bands at 431 k-points, spin-polarised): 2.5 min on 16 vCPUs (AMD EPYC).", "Our DFT code, r²SCAN single point with density of states (10 atoms, 144 k-points, 1,152-point k-mesh for the density of states, spin-polarised): 46 s on 16 vCPUs (AMD EPYC).", "Our DFT code, r²SCAN+SOC single point with density of states (10 atoms, 144 k-points, 1,152-point k-mesh for the density of states): 4.4 min on 16 vCPUs (AMD EPYC).", "Together these used 14 vCPU-hours."]}}